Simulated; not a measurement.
{"material": "amorphous Si₈₄Ca₁₆ oxynitride with 18% N", "nominal_atomic_percent": {"Ca": 5.95, "N": 11.3, "O": 51.49, "Si": 31.25}, "how_its_cells_were_made": "The learned potential PET-MAD-S 1.6 cooled 6 melts of about 101 atoms (starting temperature 3800 to 4400 K) at 83 to 96 K/ps, with its pressure corrected to DFT's, to 45% of their starting temperature, and then to 300 K in a few ps. VASP, in r²SCAN+rVV10 without spin, then relaxed each glass's atoms and volume at 0 K. Springs kept the hot anions from pairing. So fast a quench leaves more disorder than a real glass has, and the composition may really crystallise or unmix.", "cell": "Number 4 of 6. One cell's values scatter about the glass's.", "atoms_in_the_cell": {"Ca": 6, "N": 12, "O": 52, "Si": 32}, "structure": {"method": "A learned potential's quench, last relaxed in r²SCAN+rVV10 by our DFT code.", "cubic_cell_side_angstrom": 11.304, "positions_angstrom": {"Ca": [[11.11, 2.41, 5.35], [0.19, 8.16, 10.91], [3.88, 2.31, 6.13], [10.04, 6.52, 5.2], [0.55, 9.37, 4.51], [6.31, 4.6, 4.09]], "N": [[7.59, 9.59, 9.53], [2.75, 10.09, 4.84], [4.29, 1.8, 8.38], [2.42, 0.1, 2.19], [6.56, 2.29, 3.43], [4.36, 3.69, 3.07], [4.95, 10.28, 9.14], [9.47, 1.96, 3.72], [4.84, 1.23, 1.5], [9.63, 3.49, 1.17], [9.69, 9.47, 0.11], [9.1, 2.03, 7.38]], "O": [[5.07, 2.8, 10.78], [2.36, 1.98, 0.28], [1.62, 1.73, 6.67], [7.72, 4.82, 11.0], [3.95, 1.24, 4.08], [4.38, 8.57, 6.62], [0.59, 3.95, 10.99], [0.1, 1.58, 8.84], [9.3, 0.28, 9.55], [5.44, 3.83, 6.09], [5.85, 7.32, 4.86], [9.2, 0.53, 1.45], [9.14, 2.85, 9.94], [9.08, 9.16, 2.64], [7.31, 2.45, 0.69], [6.67, 8.43, 2.62], [6.99, 8.08, 7.32], [4.33, 8.46, 0.31], [6.92, 0.46, 8.0], [7.99, 3.41, 5.29], [4.13, 8.4, 2.96], [10.11, 4.4, 6.35], [7.59, 0.84, 5.44], [0.45, 7.27, 3.77], [8.17, 7.11, 1.02], [5.46, 9.86, 4.66], [2.07, 7.46, 1.54], [7.6, 4.56, 7.52], [2.75, 4.49, 0.91], [2.36, 11.25, 8.61], [9.01, 10.58, 6.9], [0.19, 5.54, 1.83], [0.8, 10.24, 10.61], [10.09, 5.86, 11.04], [11.18, 10.43, 2.34], [3.35, 11.04, 11.01], [5.28, 4.28, 8.75], [5.55, 7.75, 9.49], [2.88, 3.73, 9.69], [4.29, 11.2, 6.67], [5.39, 6.14, 7.11], [10.18, 9.16, 8.81], [1.09, 0.69, 4.1], [10.59, 8.54, 6.2], [4.43, 6.16, 1.77], [8.49, 6.72, 3.65], [6.49, 0.51, 10.66], [2.84, 8.86, 9.62], [8.11, 7.0, 9.62], [0.14, 1.78, 1.87], [2.39, 5.51, 3.27], [0.26, 10.79, 7.16]], "Si": [[2.15, 3.51, 11.11], [4.1, 0.2, 8.26], [3.29, 0.81, 0.93], [1.06, 0.76, 7.79], [9.22, 9.99, 9.93], [5.95, 4.64, 7.35], [7.07, 8.08, 8.97], [8.13, 0.63, 6.92], [1.25, 6.47, 2.65], [5.66, 7.56, 6.48], [9.8, 1.96, 2.09], [0.8, 0.46, 2.47], [4.16, 9.91, 5.68], [4.45, 8.83, 10.0], [9.77, 1.71, 8.98], [2.23, 10.34, 10.07], [10.32, 9.7, 7.26], [4.37, 3.11, 9.37], [8.4, 3.38, 11.3], [5.94, 1.71, 0.27], [8.72, 3.67, 6.72], [9.68, 10.26, 1.56], [7.89, 2.02, 4.33], [10.81, 4.65, 0.66], [6.54, 10.91, 9.33], [4.99, 2.13, 3.0], [5.55, 8.52, 3.74], [8.47, 6.25, 11.01], [8.17, 7.8, 2.52], [2.74, 0.14, 3.9], [3.76, 7.64, 1.58], [3.54, 4.84, 2.28]]}}, "density": {"method": "The volume that VASP's r²SCAN+rVV10 gave after the learned potential's quench.", "known_error": "It was 4% from the measured density (root mean square) in 45 oxide glasses and dense films.", "g_per_cm3": 2.46}, "thermal_conductivity": {"method": "Calculated by the harmonic theory of Allen and Feldman, in r²SCAN+rVV10 without spin, by our plane-wave PAW DFT code. That relaxed the cell's atoms again at its volume, to 0.003 eV/Å, and found its force constants by perturbation theory, at 500 eV and Γ. They were interpolated to 4×4×4 wavevectors, with the long-ranged forces of the Born charges. A mode's diffusivity sums its couplings to the others by the heat flux, and we gave that sum's delta function a Gaussian's standard deviation of 1.5 meV, which is four spacings of the lower half of the modes. The modes have Bose–Einstein statistics, and the structure is frozen at every temperature. Anharmonicity, the long free paths of sound waves, any electrons' heat and a film's interfaces are left out.", "known_error": "It usually reads low, and it failed its check on films. For about 55 bulk oxide glasses at room temperature, it gave a median 0.8 of the measured value, and 0.65 to 1.1 for eight in ten. About a quarter of those were measured as diffusivities, which we multiplied by our own heat capacities. For 19 oxide and nitride films the median was 0.8 too, but that range was 0.5 to 1.6, and it predicted the changes between one laboratory's films no better than assuming none. In–Zn and In–Ga–Zn oxides read 0.45 to 0.75, and no oxide of Hf or Zr could be checked. Other temperatures are nearly unchecked, and the cold values can be much lower still, as Si₃N₄'s was at 100 K.", "at_300_k_w_per_m_k": 0.875, "along_x_y_and_z_at_300_k_w_per_m_k": [0.93, 0.8, 0.896], "by_temperature_w_per_m_k": {"100 K": 0.417, "150 K": 0.592, "200 K": 0.717, "250 K": 0.807, "300 K": 0.875, "400 K": 0.969, "500 K": 1.03, "600 K": 1.07}}, "dielectric_response": {"method": "Perturbation theory in r²SCAN+rVV10 by our DFT code, on a shifted 2×2×2 mesh, with the ions' part from the harmonic modes at Γ. One soft mode can dominate that part in a cell.", "known_error": "These weren't themselves checked against measurements. In 356 oxide cells both constants were a median 2% above those of a method in VASP, whose static constant erred by about 25% against measured oxides. That one was 1.6 to 1.8 times too high for five of nine films with much La or Zr, and only 0.4 to 0.6 of the four highest measured constants, those of Nb₂O₅, SrTa₂O₆, LaLuO₃ and a bismuth borate.", "electronic_dielectric_constant": 2.53, "static_dielectric_constant": 5.81, "mean_born_charges_e": {"Ca": 2.31, "N": -2.09, "O": -1.73, "Si": 3.17}}, "run_times": ["r²SCAN+rVV10 relaxation, perturbation theory with a field and Allen–Feldman sums in our DFT code (102 atoms): 461 s on 16 vCPUs (AMD EPYC)."]}